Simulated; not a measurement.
{"material": "Au(111) on ZnTiO₃(10−14) (ilmenite structure)", "family": "metal films on oxides and halides", "design": {"metal": "Au(111)", "substrate": "ZnTiO3(10-14)"}, "interface": "Au(111) on ZnTiO₃(10−14) (ilmenite structure)", "metal_structure": "fcc", "model": "A clean film on a clean face, at 0 K. It is strained to a common cell with at least six of its atoms to a layer, and never to a smaller one or a multiple of that, even where the two lattices match, so it usually meets the face at many different sites. The work of adhesion is the work to part them, or twice the metal's surface energy if that is less. The contact angle follows from it by the Young–Dupré equation.", "method": "r²SCAN+rVV10 with PAW at 450 eV, in the DFT code. The learned potential PET-MAD searched for the face's reconstruction and the film's placing, and DFT relaxed the lowest that it found, with the ceramic's lower half held and the film's outer layers rigid. There is no dipole correction. Each material's crystal and surface energy, and an insulator's band edges, were calculated once beforehand, and aren't among this design's timed runs.", "check_against_measurements": {"summary": "The work of adhesion was compared with published wetting, mostly read at second hand (Harding 1970, Ogino 1973, Li 1992, Gladkikh 2015, and others). Nearly all is of liquid drops, whose works were divided by 0.78, the median ratio of the liquids' measured tensions to the calculated surface energies. On 46 pairs, changes were 0.73 J/m² off, against 0.84 for predicting none, but changes of substrate alone were no better than predicting none, and Fe, Co and Ni on silica came out about 1 J/m² too low. So the least change is supported only for a change of metal. A single contact angle, fitted to all pairs, does better, at 0.60. Pairs that reacted in the laboratory were left out, though some are allowed here, such as Ti on MgO. The angle was not scored, and the height and the barrier are unchecked. Three pairs that were found later, on Y₂O₃ and BaTiO₃, were missed by 0.4 to 0.6 J/m², and leave those figures nearly as they are. Only 16 of the listed crystals were compared, so the rest are unchecked, as are films of Sb, Bi and compounds.", "properties": {"work of adhesion": {"bar": "missed, with an error in a change of 0.73 J/m² where at most 0.45 was allowed, and 73% of signs right where 80% were needed", "least_change_taken_as_resolved": "0.8 J/m²"}}, "failed": {"a work of adhesion's change between two substrates": "an error in a change of 0.68 J/m², against a bar of 0.45 and 0.60 for predicting no change"}}, "warnings": ["There is no Hubbard U, and no spin unless the metal is a magnet, so electrons that pass to the oxide's cations are poorly described."], "work_of_adhesion_J_per_m2": 0.72, "work_to_part_J_per_m2": 0.72, "work_to_part_before_sides_relax_J_per_m2": 0.95, "work_to_part_by_PET_MAD_J_per_m2": 0.21, "given_back_as_sides_relax_J_per_m2": {"film": 0.06, "ceramic": 0.17}, "contact_angle_degrees": 115, "metal_surface_energy_J_per_m2": 1.22, "ceramic_surface_energy_mean_of_both_faces_J_per_m2": 1.14, "first_layer_above_highest_ceramic_atom_angstrom": 1.92, "first_layer_to_nearest_ceramic_atom": {"Au–O": {"least_angstrom": 2.22, "mean_angstrom": 2.82, "film_atoms": 10, "film_atoms_near_the_least": 2, "near_means_within_angstrom": 0.35}, "Au–Ti": {"least_angstrom": 3.13, "mean_angstrom": 3.66, "film_atoms": 10, "film_atoms_near_the_least": 3, "near_means_within_angstrom": 0.35}, "Au–Zn": {"least_angstrom": 2.77, "mean_angstrom": 3.56, "film_atoms": 10, "film_atoms_near_the_least": 3, "near_means_within_angstrom": 0.35}}, "in_the_top_angstrom_of_a_cell_of_the_bare_face": "3 O and 1 Ti", "area_angstrom2": 75.3, "film_principal_strains": [0.0265, 0.0075], "angle_as_laid_between_film_shortest_in_plane_bond_and_face_shortest_repeat_degrees": 30.5, "k_mesh": [5, 2, 1], "electron_barrier_with_HSE06_edges_eV": 1.73, "ceramic_HSE06_gap_on_its_mesh_eV": 4.86, "barrier_range_over_the_middle_atoms_eV": 0.17, "barrier_definition": "The bulk's HSE06 conduction edge, lined up on the electrostatic potential at the slab's middle atoms, less the slab's r²SCAN+rVV10 Fermi level. The range is the span of those atoms' line-ups. That span is between single sites of a thin, relaxed slab, and isn't the mean's error. In 173 test designs the innermost atoms alone moved the mean by at most about 0.25 eV.", "bulk_HSE06_and_r2SCAN_edges_seconds_on_16_CPUs": 42, "crystals": ["ZnTiO₃ is indexed in R-3, with a = 5.060 Å, c = 13.821 Å, as DFT relaxed it. It started from the Materials Project's entry mp-14142, which PET-MAD relaxed first."], "structure_relaxed_by_PET_MAD": {"cell_angstrom": [[-2.845, 4.184, 0.0], [-12.305, -8.368, 0.0], [0.0, 0.0, 30.797]], "elements": ["O", "O", "O", "O", "O", "O", "Ti", "Ti", "Zn", "Zn", "Zn", "Zn", "Ti", "Ti", "O", "O", "O", "O", "O", "O", "O", "O", "O", "O", "O", "O", "Ti", "Ti", "Zn", "Zn", "Zn", "Zn", "Ti", "Ti", "O", "O", "O", "O", "O", "O", "O", "O", "O", "O", "O", "O", "Ti", "Ti", "Zn", "Zn", "Zn", "Zn", "Ti", "Ti", "O", "O", "O", "O", "O", "O", "O", "O", "O", "O", "O", "O", "Ti", "Ti", "Zn", "Zn", "Zn", "Zn", "Ti", "Ti", "O", "O", "O", "O", "O", "O", "Au", "Au", "Au", "Au", "Au", "Au", "Au", "Au", "Au", "Au", "Au", "Au", "Au", "Au", "Au", "Au", "Au", "Au", "Au", "Au", "Au", "Au", "Au", "Au", "Au", "Au", "Au", "Au", "Au", "Au", "Au", "Au", "Au", "Au", "Au", "Au", "Au", "Au", "Au", "Au"], "positions_angstrom": [[-6.802, -0.407, 5.5], [-12.955, -4.591, 5.5], [-3.359, 2.969, 6.198], [-9.512, -1.215, 6.198], [-4.356, -2.062, 6.19], [-10.509, -6.246, 6.19], [-8.301, 0.17, 6.454], [-14.453, -4.013, 6.454], [-5.315, 2.352, 6.655], [-11.468, -1.832, 6.655], [-2.583, 1.361, 7.048], [-8.736, -2.823, 7.048], [-5.7, -1.007, 6.8], [-11.852, -5.19, 6.8], [-6.77, -2.7, 7.012], [-12.923, -6.884, 7.012], [-4.623, 0.599, 7.207], [-10.775, -3.585, 7.207], [-7.396, -0.216, 7.992], [-13.548, -4.4, 7.992], [-2.479, -0.523, 8.17], [-8.632, -4.707, 8.17], [-5.168, -1.37, 8.869], [-11.32, -5.554, 8.869], [-3.055, 1.973, 8.982], [-9.208, -2.211, 8.982], [-4.18, 0.177, 9.166], [-10.333, -4.007, 9.166], [-7.226, -1.888, 9.307], [-13.379, -6.072, 9.307], [-7.356, 1.056, 9.562], [-13.509, -3.128, 9.562], [-4.332, 3.15, 9.673], [-10.484, -1.034, 9.673], [-5.409, 1.385, 9.889], [-11.561, -2.799, 9.889], [-0.46, 0.512, 9.955], [-6.612, -3.672, 9.955], [-3.132, -0.254, 10.688], [-9.285, -4.438, 10.688], [-7.248, -0.644, 10.942], [-13.403, -4.827, 10.928], [-3.77, 2.739, 11.64], [-9.919, -1.442, 11.644], [-4.987, -2.305, 11.722], [-11.138, -6.49, 11.714], [-6.055, -4.077, 11.938], [-12.211, -8.261, 11.927], [-3.032, -1.995, 12.012], [-9.186, -6.173, 12.013], [-3.146, 0.95, 12.248], [-9.294, -3.232, 12.245], [-6.226, -1.122, 12.437], [-12.377, -5.303, 12.421], [-1.188, 1.292, 12.616], [-7.338, -2.891, 12.63], [-5.22, 0.436, 12.745], [-11.37, -3.747, 12.722], [-7.924, -0.38, 13.471], [-14.077, -4.565, 13.452], [-2.986, -0.721, 13.596], [-9.146, -4.897, 13.603], [-5.76, -1.532, 14.422], [-11.93, -5.71, 14.401], [-3.629, 1.79, 14.591], [-9.796, -2.389, 14.603], [-4.729, 0.077, 14.74], [-10.888, -4.103, 14.72], [-1.673, 1.966, 14.562], [-7.837, -2.217, 14.581], [-5.125, -3.299, 15.099], [-11.268, -7.471, 15.057], [-2.062, -1.097, 15.118], [-8.245, -5.294, 15.138], [-6.026, 1.149, 15.422], [-12.192, -3.03, 15.378], [-0.91, 0.328, 15.39], [-7.093, -3.858, 15.402], [-3.599, -0.49, 16.085], [-9.809, -4.708, 16.088], [-18.508, -1.322, 18.208], [-15.875, -2.548, 18.158], [-21.031, -3.035, 18.238], [-18.32, -4.233, 18.291], [-23.412, -4.681, 18.066], [-20.826, -5.974, 18.18], [-25.838, -6.314, 18.28], [-23.205, -7.567, 18.221], [-28.43, -8.04, 18.139], [-25.738, -9.296, 18.251], [-16.634, -4.099, 20.569], [-16.815, -1.171, 20.584], [-19.099, -5.795, 20.582], [-19.289, -2.848, 20.568], [-21.526, -7.485, 20.583], [-21.741, -4.548, 20.573], [-24.005, -9.123, 20.585], [-24.17, -6.2, 20.586], [-26.465, -10.795, 20.552], [-26.676, -7.877, 20.557], [-17.573, -2.714, 22.93], [-14.92, -3.969, 22.93], [-20.034, -4.388, 22.93], [-17.381, -5.643, 22.93], [-22.495, -6.061, 22.93], [-19.842, -7.316, 22.93], [-24.956, -7.735, 22.93], [-22.303, -8.99, 22.93], [-27.417, -9.408, 22.93], [-24.764, -10.663, 22.93], [-18.521, -1.319, 25.297], [-15.868, -2.575, 25.297], [-20.982, -2.993, 25.297], [-18.329, -4.248, 25.297], [-23.443, -4.666, 25.297], [-20.79, -5.922, 25.297], [-25.904, -6.34, 25.297], [-23.251, -7.595, 25.297], [-28.365, -8.014, 25.297], [-25.712, -9.269, 25.297]]}, "structure_relaxed_by_DFT": {"cell_angstrom": [[-2.845, 4.184, 0.0], [-12.305, -8.368, 0.0], [0.0, 0.0, 30.797]], "elements": ["O", "O", "O", "O", "O", "O", "Ti", "Ti", "Zn", "Zn", "Zn", "Zn", "Ti", "Ti", "O", "O", "O", "O", "O", "O", "O", "O", "O", "O", "O", "O", "Ti", "Ti", "Zn", "Zn", "Zn", "Zn", "Ti", "Ti", "O", "O", "O", "O", "O", "O", "O", "O", "O", "O", "O", "O", "Ti", "Ti", "Zn", "Zn", "Zn", "Zn", "Ti", "Ti", "O", "O", "O", "O", "O", "O", "O", "O", "O", "O", "O", "O", "Ti", "Ti", "Zn", "Zn", "Zn", "Zn", "Ti", "Ti", "O", "O", "O", "O", "O", "O", "Au", "Au", "Au", "Au", "Au", "Au", "Au", "Au", "Au", "Au", "Au", "Au", "Au", "Au", "Au", "Au", "Au", "Au", "Au", "Au", "Au", "Au", "Au", "Au", "Au", "Au", "Au", "Au", "Au", "Au", "Au", "Au", "Au", "Au", "Au", "Au", "Au", "Au", "Au", "Au"], "positions_angstrom": [[-6.802, -0.407, 5.5], [-12.955, -4.591, 5.5], [-3.359, 2.969, 6.198], [-9.512, -1.215, 6.198], [-4.356, -2.062, 6.19], [-10.509, -6.246, 6.19], [-8.301, 0.17, 6.454], [-14.453, -4.013, 6.454], [-5.315, 2.352, 6.655], [-11.468, -1.832, 6.655], [-2.583, 1.361, 7.048], [-8.736, -2.823, 7.048], [-5.7, -1.007, 6.8], [-11.852, -5.19, 6.8], [-6.77, -2.7, 7.012], [-12.923, -6.884, 7.012], [-4.623, 0.599, 7.207], [-10.775, -3.585, 7.207], [-7.396, -0.216, 7.992], [-13.548, -4.4, 7.992], [-2.479, -0.523, 8.17], [-8.632, -4.707, 8.17], [-5.168, -1.37, 8.869], [-11.32, -5.554, 8.869], [-3.055, 1.973, 8.982], [-9.208, -2.211, 8.982], [-4.18, 0.177, 9.166], [-10.333, -4.007, 9.166], [-7.226, -1.888, 9.307], [-13.379, -6.072, 9.307], [-7.356, 1.056, 9.562], [-13.509, -3.128, 9.562], [-4.332, 3.15, 9.673], [-10.484, -1.034, 9.673], [-5.409, 1.385, 9.889], [-11.561, -2.799, 9.889], [-0.46, 0.512, 9.955], [-6.612, -3.672, 9.955], [-3.132, -0.254, 10.688], [-9.285, -4.438, 10.688], [-7.253, -0.654, 10.942], [-13.406, -4.835, 10.915], [-3.766, 2.733, 11.612], [-9.918, -1.447, 11.626], [-4.991, -2.328, 11.685], [-11.144, -6.506, 11.673], [-6.045, -4.092, 11.962], [-12.201, -8.274, 11.931], [-3.036, -2.026, 11.98], [-9.192, -6.19, 11.991], [-3.137, 0.958, 12.268], [-9.288, -3.227, 12.273], [-6.228, -1.161, 12.433], [-12.384, -5.332, 12.408], [-1.176, 1.286, 12.603], [-7.326, -2.896, 12.624], [-5.225, 0.405, 12.703], [-11.389, -3.767, 12.684], [-7.915, -0.379, 13.491], [-14.065, -4.568, 13.44], [-2.986, -0.762, 13.538], [-9.177, -4.923, 13.551], [-5.724, -1.562, 14.401], [-11.92, -5.733, 14.379], [-3.59, 1.753, 14.443], [-9.803, -2.403, 14.472], [-4.693, 0.048, 14.666], [-10.89, -4.108, 14.661], [-1.639, 1.959, 14.593], [-7.836, -2.161, 14.628], [-5.128, -3.319, 15.237], [-11.272, -7.502, 15.112], [-2.052, -1.167, 15.048], [-8.257, -5.325, 15.08], [-5.947, 1.169, 15.377], [-12.175, -3.02, 15.34], [-0.917, 0.268, 15.329], [-7.172, -3.864, 15.341], [-3.575, -0.504, 16.003], [-9.815, -4.693, 16.022], [-18.5, -1.357, 17.942], [-15.873, -2.521, 17.877], [-20.956, -3.074, 18.005], [-18.235, -4.236, 18.118], [-23.304, -4.698, 17.63], [-20.768, -6.041, 17.904], [-25.735, -6.277, 18.019], [-23.163, -7.555, 17.979], [-28.49, -8.068, 17.844], [-25.738, -9.352, 18.059], [-16.584, -4.084, 20.309], [-16.782, -1.167, 20.295], [-19.104, -5.812, 20.295], [-19.28, -2.827, 20.303], [-21.482, -7.517, 20.281], [-21.725, -4.583, 20.261], [-23.978, -9.099, 20.289], [-24.124, -6.198, 20.304], [-26.458, -10.802, 20.279], [-26.679, -7.843, 20.245], [-17.567, -2.697, 22.599], [-14.914, -3.952, 22.599], [-20.028, -4.371, 22.599], [-17.375, -5.626, 22.599], [-22.489, -6.044, 22.599], [-19.836, -7.3, 22.599], [-24.95, -7.718, 22.599], [-22.297, -8.973, 22.599], [-27.411, -9.392, 22.599], [-24.758, -10.647, 22.599], [-18.515, -1.303, 24.966], [-15.862, -2.558, 24.966], [-20.976, -2.976, 24.966], [-18.323, -4.231, 24.966], [-23.437, -4.65, 24.966], [-20.784, -5.905, 24.966], [-25.898, -6.323, 24.966], [-23.245, -7.578, 24.966], [-28.359, -7.997, 24.966], [-25.706, -9.252, 24.966]]}, "run_times": ["search of a film's placings with PET-MAD (120 atoms): 66 s on 16 vCPUs (AMD EPYC).", "r²SCAN+rVV10 relaxation of a slab, 5 runs (40 to 120 atoms): 101 to 651 s each on 16 vCPUs (AMD EPYC, Intel Xeon).", "r²SCAN+rVV10 levels of a slab (120 atoms): 107 s on 16 vCPUs (AMD EPYC)."]}